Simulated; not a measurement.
{"formula": "CaLa3Pd4", "space_group": "Im-3m", "property": "relaxed structure and formation energy", "method": {"name": "r²SCAN", "program": "dft", "known_error": "On alloys and other crystals with few anions or none in our tests, it missed measured formation enthalpies by 0.05 eV per atom and volumes by 1.5% on average. Its competing phases and elements may have used any of our builds. Put on one zero, their energies agreed within 0.13 meV per atom in nine of ten, but about one magnetic run in fifty ended in another state."}, "notes": ["A learned potential took the relaxation's first steps, and DFT finished it. No distortion of lower symmetry was looked for, except any that an order of spins or orbitals brings, so the crystal may be unstable against one.", "The hull is built from a list of measured and predicted phases of these elements, in the same method. Most of those were relaxed by a learned potential and then loosely by DFT, which in a few left the potential's cell as it was.", "In our tests the cohesive energies of 22 transition metals missed by 0.4 eV per atom on average, and a compound carries its elements' errors in proportion.", "The states at the Fermi level are averaged over about 0.1 eV.", "The formation energy is relative to fcc Ca, double hcp La and fcc Pd (ferromagnetic in r²SCAN, unlike the real metal; the moments lower that metal by about 10 meV per Pd atom).", "Our list of phases has no other structure of this formula, so none was compared."], "values": {"formation_energy_eV_per_atom": -0.769, "energy_above_hull_meV_per_atom": 47, "cohesive_energy_eV_per_atom": 4.55, "band_gap_eV": 0.0, "states_at_fermi_level_per_eV_per_atom": 0.61, "unenhanced_sommerfeld_coefficient_mJ_per_K2_per_mol_of_atoms": 1.44, "density_g_per_cm3": 7.67, "volume_Å3_per_atom": 23.88, "magnetic_order": "none", "dimensions_of_bonding": 3, "is_polar": false, "nearest_neighbours_Å": {"Ca–Pd": 3.14, "La–Pd": 3.14}, "neighbours": {"Ca": "8 Pd at 3.14 Å and 6 La at 3.63 Å", "La": "8 Pd at 3.14 Å, 2 Ca at 3.63 Å and 4 La at 3.63 Å", "Pd": "2 Ca at 3.14 Å, 6 La at 3.14 Å and 6 Pd at 3.63 Å"}, "lowest_mixture_of_other_formulas": [{"formula": "LaPd", "space_group": "Cmcm", "share_of_atoms": 0.5, "formation_energy_eV_per_atom": -0.844, "structure_is_from": "the Materials Project"}, {"formula": "CaLaPd2", "space_group": "Amm2", "share_of_atoms": 0.5, "formation_energy_eV_per_atom": -0.787, "structure_is_from": "Alexandria"}], "energy_above_that_mixture_meV_per_atom": 47}, "structure": {"cell": {"a": 7.256}, "sites": [["Ca", "2a", 0, 0, 0], ["La", "6b", 0, 0.5, 0.5], ["Pd", "8c", 0.25, 0.25, 0.25]], "relaxed_in": "r²SCAN", "before_relaxation": {"source": "a calculated one from the Alexandria database", "space_group": "Im-3m", "cell": {"a": 7.28}, "sites": [["Ca", "2a", 0, 0, 0], ["La", "6b", 0, 0.5, 0.5], ["Pd", "8c", 0.25, 0.25, 0.25]]}}, "notes_on_the_results": {"notes": ["No lower state came from starting with parallel or opposed spins."]}, "run_times": {"relaxation_and_ground_state": ["The learned potential PET-MAD, first guess at the structure, which DFT may not use (8 atoms): 14 s on 4 vCPUs (AMD EPYC).", "r²SCAN single point, 9 runs: from 8 s (8 atoms, 6×6×6 k-mesh, light settings) to 41 s (16 atoms, 108 k-points, spin-polarised, light settings) on 4 vCPUs (Intel Xeon), summing to 2.6 min.", "r²SCAN relaxation (8 atoms, 6×6×6 k-mesh, 4 steps): 11 s on 4 vCPUs (Intel Xeon).", "r²SCAN single point with band energies (8 atoms, 7×7×7 k-mesh, bands at 68 k-points): 22 s on 4 vCPUs (Intel Xeon).", "Together these used 13 vCPU-minutes."]}}